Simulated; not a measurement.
{"formula": "Ca6AgAl", "space_group": "I4/mmm", "property": "electric field gradients and quadrupole couplings", "method": {"name": "r²SCAN", "program": "dft", "known_error": "In our tests on 74 crystals, 83 quadrupole couplings of various elements lay typically 10% from the measured ones, and within 25% four times in five, though small ones can be far off."}, "notes": ["The gradients are for atoms at rest. Vzz is the tensor's principal value of largest size. A coupling is the size of eQVzz/h, for the isotope's tabulated quadrupole moment Q (Stone, IAEA, INDC(NDS)-0833, 2021). A site's number counts its element's sites in the structure's order."], "caution": "Some of these results are doubtful; see the notes after them.", "structure": {"cell": {"a": 5.39, "c": 18.795}, "sites": [["Ca", "4e", 0, 0, 0.2526], ["Ca", "8g", 0, 0.5, 0.0935], ["Ag", "2a", 0, 0, 0], ["Al", "2b", 0, 0, 0.5]], "relaxed_in": "r²SCAN", "starting_structure": "a calculated one from the Alexandria database"}, "values": {"sites": {"Ca1": {"Vzz_1e21_V_per_m2": 0.0}, "Ca2": {"Vzz_1e21_V_per_m2": -0.6, "asymmetry": 0.27, "isotope": "43Ca", "quadrupole_coupling_size_MHz": 0.592, "highest_NQR_line_MHz": 0.126}, "Ag": {"Vzz_1e21_V_per_m2": 1.21, "asymmetry": 0.0}, "Al": {"Vzz_1e21_V_per_m2": 0.11, "asymmetry": 0.0, "Vzz_axis": "along c", "isotope": "27Al", "quadrupole_coupling_size_MHz": 0.395, "highest_NQR_line_MHz": 0.119}}}, "ground_state": {"method": "r²SCAN", "program": "dft", "energy_above_hull_meV_per_atom": 55, "magnetic_order": "none"}, "notes_on_the_results": {"notes": ["At Al, a coarser mesh of k-points changes the gradient by 10%.", "By Löwdin's projections, Al's p orbital along the axis of Vzz holds 0.98 electrons, and the two across it 0.95 each on average. These counts move charge from anions to cations, so they compare only between sites with like neighbours, and to about 0.03 electron. In our tests an imbalance of under 0.2 electron followed the gradient poorly.", "At Ca1, Vzz is under 0.005 in size, and is counted as zero.", "At Ca2 and Ag, a coarser mesh of k-points may change the gradient by up to a quarter, or by 0.04 × 10²¹ V/m² where it is small."]}, "run_times": {"this_property": ["r²SCAN single point with electric field gradients (8 atoms, 1,728 k-points): 13 s on 16 vCPUs (AMD EPYC).", "r²SCAN single point with electric field gradients (8 atoms, 800 k-points): 18 s on 4 vCPUs (AMD EPYC).", "r²SCAN single point (8 atoms, 392 k-points): 19 s on 4 vCPUs (AMD EPYC).", "Together these used 5.9 vCPU-minutes."]}}